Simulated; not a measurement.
{"formula": "C28H28N4O2S2", "space_group": "P-1", "property": "band gap under pressure", "method": {"name": "r²SCAN+rVV10, from cells of slightly less and more volume with the shape and atoms relaxed, at 0 K", "program": "dft", "known_error": "In our tests of r²SCAN on nine mostly stiff crystals without moments, the gap's dE/d ln V was on average 1.0 eV from the measured one and its dE/dP 7 meV per GPa, though a soft crystal's error per GPa can be many times that."}, "notes": ["Its molecules, chains or layers are only weakly bound to one another, so the modulus, and any slope per GPa, is rough.", "The remaining notes are on the crystal's structure and ground state.", "In a crystal of molecules, the gap in r²SCAN+rVV10 was typically 35 to 45% narrower than by G₀W₀ in our tests."], "caution": "Some of these results are doubtful; see the notes after them.", "values": {"gap_slope_with_pressure_meV_per_GPa": -6.3, "gap_slope_with_log_volume_eV": 0.07, "least_direct_gap_slope_with_log_volume_eV": -0.03, "hydrostatic_bulk_modulus_GPa": 11.1}, "structure": {"cell": {"a": 7.727, "b": 9.159, "c": 9.52, "alpha": 73.49, "beta": 81.93, "gamma": 71.66}, "sites": [["C", "2i", 0.0431, 0.2791, 0.2593], ["C", "2i", 0.0728, 0.4366, 0.9977], ["C", "2i", 0.106, 0.1392, 0.3651], ["C", "2i", 0.1287, 0.2962, 0.1179], ["C", "2i", 0.1778, 0.6005, 0.3668], ["C", "2i", 0.2171, 0.9804, 0.8382], ["C", "2i", 0.2196, 0.8595, 0.966], ["C", "2i", 0.2753, 0.1683, 0.0937], ["C", "2i", 0.3008, 0.9449, 0.7085], ["C", "2i", 0.3055, 0.7026, 0.9617], ["C", "2i", 0.3277, 0.0322, 0.2067], ["C", "2i", 0.3873, 0.6651, 0.832], ["C", "2i", 0.3864, 0.787, 0.7044], ["C", "2i", 0.4018, 0.3569, 0.467], ["H", "2i", 0.041, 0.1239, 0.4751], ["H", "2i", 0.071, 0.6271, 0.7123], ["H", "2i", 0.0883, 0.5767, 0.4641], ["H", "2i", 0.1011, 0.6422, 0.2684], ["H", "2i", 0.1578, 0.4348, 0.8967], ["H", "2i", 0.154, 0.1039, 0.8394], ["H", "2i", 0.1561, 0.8879, 0.0675], ["H", "2i", 0.2445, 0.6871, 0.3735], ["H", "2i", 0.3042, 0.0397, 0.6103], ["H", "2i", 0.3058, 0.6069, 0.0597], ["H", "2i", 0.3478, 0.1755, -0.013], ["H", "2i", 0.3932, 0.8476, 0.4784], ["H", "2i", 0.4403, 0.9309, 0.1907], ["H", "2i", 0.4477, 0.5426, 0.8289], ["O", "2i", 0.3144, 0.4572, 0.3508], ["N", "2i", 0.2462, 0.0161, 0.3413], ["N", "2i", 0.4594, 0.7618, 0.5663], ["S", "2i", 0.3439, 0.3681, 0.6409]], "relaxed_in": "r²SCAN+rVV10", "starting_structure": "a measured one from the Crystallography Open Database"}, "ground_state": {"method": "r²SCAN+rVV10", "program": "dft", "energy_above_hull_meV_per_atom": 204, "band_gap_eV": 2.37, "magnetic_order": "none"}, "notes_on_the_results": {"notes": ["With 2% less and more volume (steps of 0.02 in ln V), and the shape and atoms relaxed, the pressure changes by +0.24 and −0.20 GPa, which is a bulk modulus of 11.1 GPa. Each 1% of volume changes a by 0.68%, b by 0.22% and c by 0.20%, and the angles too.", "The r²SCAN+rVV10 gap changes by −2 meV when squeezed and by +1 meV when stretched, so dE/d ln V is 0.07 eV and dE/dP is −6.3 meV per GPa.", "The least direct gap changes by 0 meV when squeezed and by −1 meV when stretched, so its dE/d ln V is −0.03 eV and its dE/dP is 2.3 meV per GPa.", "A slope of under 1 eV in the volume is within the method's error, so even its sign is unsure."]}, "run_times": {"this_property": ["r²SCAN+rVV10 relaxation in a fixed cell, 11 runs (64 atoms, 72 k-points): from 47 s (4 steps) to 4.0 min (10 steps) on 16 vCPUs (Intel Xeon), summing to 23 min.", "r²SCAN+rVV10 single point with band energies, 3 runs (64 atoms, 18 k-points): from 26 s (bands at 65 k-points) to 44 s (bands at 66 k-points) on 16 vCPUs (Intel Xeon), summing to 1.8 min.", "Together these used 6.7 vCPU-hours."]}}